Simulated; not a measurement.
{"formula": "Ba2CoO4", "space_group": "Pnma", "property": "surface energy and band edges", "of": {"face": "(1 0 1)", "termination": "2 O, with Ba at 0.22 Å beneath it as cut"}, "method": {"name": "r²SCAN+U (U = 2.3 eV on Co) on a slab, with HSE06 for the band edges that are marked so", "program": "dft", "known_error": "Magnets with a gap are untested, and on ten faces of other crystals ionisation energies were on average 0.8 eV too low in r²SCAN and 0.4 eV off in HSE06, and up to 1.7 and 1.1 too low. No slab in those tests had a U."}, "notes": ["The slab was started in the crystal's magnetic order, and no other was tried at the face.", "The band edges are the crystal's own, and leave out the face's states in the gap.", "The moments are sizes, for each element's outermost atoms, however deep those lie. Each is within a sphere whose radius is about 0.4 of its atom's shortest bond, so a change in that bond at the face changes the value by that alone.", "With a U, the d or f electrons at a face may have several states, and no other was sought.", "The slab is bare and stoichiometric. A learned potential (PET-OMat) chose its cut and starting positions, from which r²SCAN+U relaxed it, with its middle held. A reconstruction may have been missed.", "The remaining notes are on the crystal's structure and ground state.", "In our tests on oxides, the gap in r²SCAN with a U missed measured ones by 0.5 eV on average, and was about as often too wide as too narrow.", "r²SCAN+U can choose the wrong magnetic order, or give one to a crystal that really has none."], "values": {"surface_energy_J_per_m2": 0.73, "ionisation_energy_eV": 4.73, "electron_affinity_eV": 2.86, "ionisation_energy_hse06_eV": 5.58, "electron_affinity_hse06_eV": 2.39, "gap_at_face_eV": 0.81, "filled_surface_states_above_valence_top_eV": 0.7, "empty_surface_states_below_conduction_bottom_eV": 0.37, "tensile_surface_stress_averaged_over_directions_N_per_m": 0.2, "outer_atoms_move_out_from_slab_middle_A": {"O": -0.21}, "moment_within_spheres_of_topmost_atoms_μB": {"O": 0.41, "Co": 2.93}, "their_moment_within_spheres_in_the_crystal_μB": {"O": 0.37, "Co": 2.94}}, "structure": {"cell": {"a": 7.633, "b": 5.878, "c": 10.494}, "sites": [["Ba", "4c", 0.0111, 0.25, 0.1905], ["Ba", "4c", 0.3514, 0.25, 0.9223], ["Co", "4c", 0.2761, 0.25, 0.5775], ["O", "4c", 0.0089, 0.25, 0.9162], ["O", "4c", 0.1912, 0.25, 0.4166], ["O", "8d", 0.1838, 0.0015, 0.6483]], "relaxed_in": "r²SCAN+U (U = 2.3 eV on Co)", "starting_structure": "a calculated one from the Materials Project", "slab": {"atoms": 168, "thickness_A": 18.5, "surface_cell": {"a": 11.76, "b": 12.98, "gamma": 90.0}}}, "ground_state": {"method": "r²SCAN+U", "program": "dft", "energy_above_hull_meV_per_atom": 0, "magnetic_order": "antiferromagnetic"}, "notes_on_the_results": {"notes": ["The cut breaks 23.6 Ba–O (2.69 to 3.10 Å) bonds per nm², besides 5.2 Ba–O (3.47 Å) contacts, for the two new faces together."]}, "run_times": {"this_property": ["The learned potential PET-OMat, first guess at the structure, which DFT may not use (56 atoms): 34 s on 4 vCPUs (AMD EPYC).", "The learned potential PET-OMat, screening and relaxations of candidate slabs, 6 runs: from 9 s (at most 96 atoms) to 17 min (at most 200 atoms, 10 faces) on 16 vCPUs, summing to 30 min.", "r²SCAN+U relaxation in a fixed cell, 6 runs (spin-polarised, cell with vacuum): from 53 s (56 atoms, 6 k-points, 5 steps) to 11 min (112 atoms, 4 k-points, 8 steps) on 16 vCPUs, summing to 36 min.", "r²SCAN+U single point, 12 runs (spin-polarised): from 19 s (56 atoms, 18 k-points) to 6.9 min (168 atoms, 9 k-points, cell with vacuum) on 16 vCPUs (AMD EPYC), summing to 28 min.", "r²SCAN+U single point with band energies, 4 runs (spin-polarised): from 19 s (56 atoms, 12 k-points, bands at 1 k-point) to 13 min (168 atoms, 9 k-points, bands at 14 k-points, cell with vacuum) on 16 vCPUs (AMD EPYC), summing to 35 min.", "HSE06 single point with band energies (56 atoms, 8 k-points, bands at 1 k-point, spin-polarised): 88 s on 32 vCPUs (AMD EPYC).", "HSE06 single point, 3 runs (4 k-points, spin-polarised, cell with vacuum): from 2.3 min (56 atoms) to 20 min (112 atoms) on 16 vCPUs (AMD EPYC), summing to 38 min.", "Together these used 45 vCPU-hours.", "These runs were for 3 cuts of its faces together."]}}